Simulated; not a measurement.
{"formula": "NiCu3", "space_group": "Pm-3m", "property": "pair of antisites", "of": {"defect": "Cu and Ni on each other's sites", "charge": 0}, "method": {"name": "r²SCAN supercell, relaxed in a fixed cell", "program": "dft", "known_error": "It wasn't checked against measurement; in seven tests a larger cell changed it by up to 0.34 eV, and may change it by more where the two atoms aren't neighbours or leave their sites."}, "notes": ["Two nearby atoms of unlike elements, from among Cu and Ni, were exchanged in a supercell of 64 atoms that repeats every 10.0 Å, and all atoms were relaxed in the fixed cell."], "values": {"energy_to_exchange_two_nearby_atoms_eV": -0.05}, "structure": {"cell": {"a": 3.544}, "sites": [["Ni", "1a", 0, 0, 0], ["Cu", "3c", 0, 0.5, 0.5]], "relaxed_in": "r²SCAN", "starting_structure": "an ordered model of a disordered alloy, made by putting other elements into a structure from the Materials Project or the Crystallography Open Database and relaxing it with the learned potential PET-OMat"}, "ground_state": {"method": "r²SCAN", "program": "dft", "energy_above_hull_meV_per_atom": 32, "magnetic_order": "none"}, "notes_on_the_results": {"notes": ["The pair is Cu–Ni (2.51 Å), whose exchange takes −0.05 eV. Since that is below zero, the crystal is lower with some atoms exchanged than in this order.", "The mean distance to the atoms that were nearest to each site goes from 2.51 to 2.50 Å with Ni on Cu's site (9 Cu and 3 Ni) and from 2.51 to 2.51 Å with Cu on Ni's site (1 Ni and 11 Cu).", "A learned potential (PET-OMat) gave DFT its first guess, and found no other low minimum by pushing the atoms around this pair, leaving aside any in which it goes back.", "The remaining notes are on the crystal's structure and ground state.", "Another structure of this formula, one built by analogy with a form of PdCu₃, in space group P4/mmm, lies 6 meV per atom below the crystal."]}, "run_times": {"this_property": ["The learned potential PET-OMat, relaxations of a supercell with an antisite pair (64 atoms, 1 defect position): 19 s on 16 vCPUs (AMD EPYC).", "r²SCAN relaxation in a fixed cell, 2 runs (64 atoms, 3×3×3 k-mesh): 67 s (4 steps) and 83 s (3 steps) on 16 vCPUs.", "r²SCAN single point, 3 runs (64 atoms): from 3.0 min to 5.4 min (both of those: 3×3×3 k-mesh, spin-polarised) on 16 vCPUs, summing to 13 min.", "r²SCAN single point, 2 runs (4 atoms): 4 s (432 k-points) and 6 s (3,456 k-points) on 4 vCPUs (AMD EPYC).", "Together these used 4.2 vCPU-hours.", "Its runs, timed or not, include those on the perfect crystal."]}}